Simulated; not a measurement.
{"material": "amorphous Tm₀.₈Si₀.₂O₁.₃₇N₀.₁₅ on 4H-SiC", "family": "amorphous insulators on GaN and silicon carbide", "design": {"channel": "4H-SiC", "host": "Tm", "guest": "Si", "share": 0.2, "nitrogen": 0.1}, "what": "one periodic stack of amorphous Tm₀.₈Si₀.₂O₁.₃₇N₀.₁₅ and 4H-SiC(0001), with two interfaces", "formula": "Tm31C120H24N7O64Si128", "method": "Quenched from the melt with the learned potential PET-MAD, and partly relaxed in r²SCAN (our DFT code) with the channel's inner planes held. The barriers use this stack's line-up, HSE06 edges for the channel, and dielectric-dependent PBE0 edges for the vibrating glass. The channel is two mirrored halves, whose backs are capped with hydrogen and face each other across a gap.", "check_against_measurements": {"summary": "Barriers for holes were compared with 18 photoemission values from three groups, mostly of simple oxides on GaN. A change of insulator within one group's values was 0.63 eV off, against 1.03 eV for predicting no change, but among the metal oxides alone it was hardly better than predicting no change. Barriers for electrons failed the same check (1.6 eV off, no better than no change), and oxynitrides, the interface's own dipole and the other properties are unchecked.", "properties": {"barrier for holes": {"bar": "missed, with an error in a change of 0.63 eV, where 0.5 was allowed and predicting no change gives 1.03", "least_change_taken_as_resolved": "0.65 eV"}}, "failed": {"barrier for electrons": "an error in a change of 1.63 eV, against a bar of 0.50 and 1.60 for predicting no change"}}, "known_limit": "Against 12 measured cases on GaN and SiC, ten of this method's conduction edges were within about 0.8 eV, as often high as low. MgO's was about 3 eV too low, and that of an oxide of Al and Ti 1.5 eV too high. So a change in the barrier for electrons between insulators was no better than predicting none. Where our DFT code holds a lanthanide's 4f shell in the core, it uses pslibrary's PAW files with an added f projector. That projector was set by agreement with VASP, so a repeat in VASP isn't wholly independent.", "caveats": ["The learned potential treated Tm as Lu. DFT has Tm with its 4f shell in the core, so the edges leave out any 4f levels.", "By our own rule, a cell is partly crystallised if its cations' strongest Bragg peak is over half a perfect crystal's. Glassy ones have 0.15 to 0.4 of it, and some lie between.", "The hybrid's gaps of these glasses can miss those of real films by about 2 eV either way. Silica's is 9.9 eV against a measured 8.9 (Afanas'ev and Stesmans, 2000), and MgO's barriers on GaN are 2.3 eV for holes and 0.1 for electrons, against a measured 1.2 and 2.8 (Supardan and colleagues, 2019)."], "quench_ps": 13.8, "partly_crystallised": false, "strongest_bragg_peak_of_the_cations": 0.274, "barriers_ev": {"electrons": 0.102, "holes": 1.89}, "r2scan_gap_at_one_k_point_ev": 1.438, "largest_force_left_ev_angstrom": 0.108, "structure_from_learned_potential": {"lattice_angstrom": [[9.228, 5.328, 0.0], [-9.228, 5.328, 0.0], [0.0, 0.0, 44.774]], "sites_fractional": [["Si", 0.0008, 0.5058, 0.6123], ["Si", 0.166, 0.8369, 0.6109], ["Si", 0.0034, 0.0082, 0.6127], ["Si", 0.1646, 0.3375, 0.6123], ["Si", 0.3331, 0.6692, 0.6126], ["Si", 0.3347, 0.1719, 0.6105], ["Si", 0.4954, 0.5003, 0.6122], ["Si", 0.6705, 0.841, 0.612], ["Si", 0.5048, 0.0052, 0.6135], ["Si", 0.6662, 0.3393, 0.6135], ["Si", 0.8348, 0.6725, 0.6143], ["Si", 0.8334, 0.1726, 0.6106], ["C", 0.167, 0.6699, 0.598], ["C", 0.3364, 0.0033, 0.5985], ["C", 0.168, 0.1726, 0.5977], ["C", 0.3314, 0.5023, 0.5981], ["C", 0.5012, 0.8376, 0.5987], ["C", 0.5015, 0.3379, 0.5977], ["C", 0.6665, 0.6695, 0.5996], ["C", 0.8359, 0.0065, 0.5979], ["C", 0.6663, 0.1716, 0.598], ["C", 0.8338, 0.5058, 0.5992], ["C", 0.9988, 0.8376, 0.5985], ["C", 0.9999, 0.3384, 0.598], ["Si", 0.1666, 0.6669, 0.5558], ["Si", 0.3343, 0.0004, 0.556], ["Si", 0.1667, 0.1677, 0.5558], ["Si", 0.333, 0.5002, 0.5559], ["Si", 0.5001, 0.8342, 0.5562], ["Si", 0.5006, 0.3343, 0.5558], ["Si", 0.6667, 0.6669, 0.5565], ["Si", 0.8338, 0.001, 0.5558], ["Si", 0.6661, 0.1673, 0.5559], ["Si", 0.8332, 0.5012, 0.5565], ["Si", 0.9991, 0.8336, 0.5561], ["Si", 0.0, 0.3343, 0.5557], ["C", 0.1667, 0.5, 0.5419], ["C", 0.3333, 0.8333, 0.5419], ["C", 0.1667, 1.0, 0.5419], ["C", 0.3333, 0.3333, 0.5419], ["C", 0.5, 0.6667, 0.5419], ["C", 0.5, 0.1667, 0.5419], ["C", 0.6667, 0.5, 0.5419], ["C", 0.8333, 0.8333, 0.5419], ["C", 0.6667, 1.0, 0.5419], ["C", 0.8333, 0.3333, 0.5419], ["C", 0.0, 0.6667, 0.5419], ["C", 0.0, 0.1667, 0.5419], ["Si", 0.1667, 0.5, 0.4996], ["Si", 0.3333, 0.8333, 0.4996], ["Si", 0.1667, 1.0, 0.4996], ["Si", 0.3333, 0.3333, 0.4996], ["Si", 0.5, 0.6667, 0.4996], ["Si", 0.5, 0.1667, 0.4996], ["Si", 0.6667, 0.5, 0.4996], ["Si", 0.8333, 0.8333, 0.4996], ["Si", 0.6667, 1.0, 0.4996], ["Si", 0.8333, 0.3333, 0.4996], ["Si", 0.0, 0.6667, 0.4996], ["Si", 0.0, 0.1667, 0.4996], ["C", 0.1667, 0.6667, 0.4855], ["C", 0.3333, 0.0, 0.4855], ["C", 0.1667, 0.1667, 0.4855], ["C", 0.3333, 0.5, 0.4855], ["C", 0.5, 0.8333, 0.4855], ["C", 0.5, 0.3333, 0.4855], ["C", 0.6667, 0.6667, 0.4855], ["C", 0.8333, 0.0, 0.4855], ["C", 0.6667, 0.1667, 0.4855], ["C", 0.8333, 0.5, 0.4855], ["C", 0.0, 0.8333, 0.4855], ["C", 0.0, 0.3333, 0.4855], ["Si", 0.1667, 0.6667, 0.4433], ["Si", 0.3333, 0.0, 0.4433], ["Si", 0.1667, 0.1667, 0.4433], ["Si", 0.3333, 0.5, 0.4433], ["Si", 0.5, 0.8333, 0.4433], ["Si", 0.5, 0.3333, 0.4433], ["Si", 0.6667, 0.6667, 0.4433], ["Si", 0.8333, 0.0, 0.4433], ["Si", 0.6667, 0.1667, 0.4433], ["Si", 0.8333, 0.5, 0.4433], ["Si", 0.0, 0.8333, 0.4433], ["Si", 0.0, 0.3333, 0.4433], ["C", 1.0, 0.5, 0.4294], ["C", 0.1667, 0.8333, 0.4294], ["C", 0.0, 0.0, 0.4294], ["C", 0.1667, 0.3333, 0.4294], ["C", 0.3333, 0.6667, 0.4294], ["C", 0.3333, 0.1667, 0.4294], ["C", 0.5, 0.5, 0.4294], ["C", 0.6667, 0.8333, 0.4294], ["C", 0.5, 1.0, 0.4294], ["C", 0.6667, 0.3333, 0.4294], ["C", 0.8333, 0.6667, 0.4294], ["C", 0.8333, 0.1667, 0.4294], ["Si", 1.0, 0.5, 0.3871], ["Si", 0.1667, 0.8333, 0.3871], ["Si", 0.0, 0.0, 0.3871], ["Si", 0.1667, 0.3333, 0.3871], ["Si", 0.3333, 0.6667, 0.3871], ["Si", 0.3333, 0.1667, 0.3871], ["Si", 0.5, 0.5, 0.3871], ["Si", 0.6667, 0.8333, 0.3871], ["Si", 0.5, 1.0, 0.3871], ["Si", 0.6667, 0.3333, 0.3871], ["Si", 0.8333, 0.6667, 0.3871], ["Si", 0.8333, 0.1667, 0.3871], ["C", 0.1667, 0.6667, 0.373], ["C", 0.3333, 0.0, 0.373], ["C", 0.1667, 0.1667, 0.373], ["C", 0.3333, 0.5, 0.373], ["C", 0.5, 0.8333, 0.373], ["C", 0.5, 0.3333, 0.373], ["C", 0.6667, 0.6667, 0.373], ["C", 0.8333, 0.0, 0.373], ["C", 0.6667, 0.1667, 0.373], ["C", 0.8333, 0.5, 0.373], ["C", 0.0, 0.8333, 0.373], ["C", 0.0, 0.3333, 0.373], ["H", 0.1667, 0.6667, 0.3491], ["H", 0.3333, 0.0, 0.3491], ["H", 0.1667, 0.1667, 0.3491], ["H", 0.3333, 0.5, 0.3491], ["H", 0.5, 0.8333, 0.3491], ["H", 0.5, 0.3333, 0.3491], ["H", 0.6667, 0.6667, 0.3491], ["H", 0.8333, 0.0, 0.3491], ["H", 0.6667, 0.1667, 0.3491], ["H", 0.8333, 0.5, 0.3491], ["H", 0.0, 0.8333, 0.3491], ["H", 0.0, 0.3333, 0.3491], ["Si", 0.9917, 0.4913, 0.001], ["Si", 0.1662, 0.8293, 0.001], ["Si", 0.0001, 0.9997, 0.0087], ["Si", 0.1682, 0.3363, 0.0003], ["Si", 0.3318, 0.6646, 0.9995], ["Si", 0.3336, 0.164, 0.0011], ["Si", 0.5, 0.5033, 0.9996], ["Si", 0.6699, 0.8296, 0.9981], ["Si", 0.5014, 0.9965, 0.997], ["Si", 0.6606, 0.3308, 0.998], ["Si", 0.8307, 0.6629, 0.9993], ["Si", 0.8385, 0.1703, 0.9949], ["C", 0.1637, 0.6624, 0.014], ["C", 0.334, 0.9968, 0.0137], ["C", 0.1678, 0.1669, 0.0146], ["C", 0.3337, 0.5013, 0.0144], ["C", 0.5021, 0.8314, 0.0126], ["C", 0.4973, 0.3331, 0.0139], ["C", 0.6681, 0.6667, 0.0141], ["C", 0.8326, 0.0, 0.0128], ["C", 0.6674, 0.1655, 0.0117], ["C", 0.8278, 0.4965, 0.0139], ["C", 0.9999, 0.8313, 0.0142], ["C", 0.9994, 0.3298, 0.0142], ["Si", 0.1666, 0.6657, 0.0562], ["Si", 0.3347, 0.9996, 0.056], ["Si", 0.1676, 0.1677, 0.0573], ["Si", 0.3335, 0.501, 0.0562], ["Si", 0.5005, 0.8329, 0.0553], ["Si", 0.5003, 0.3336, 0.056], ["Si", 0.6664, 0.6663, 0.056], ["Si", 0.8319, 0.0004, 0.0563], ["Si", 0.6672, 0.1668, 0.0546], ["Si", 0.8313, 0.4985, 0.0559], ["Si", 0.9998, 0.8321, 0.0572], ["Si", 0.9992, 0.3326, 0.0559], ["C", 0.1667, 0.5, 0.0702], ["C", 0.3333, 0.8333, 0.0702], ["C", 0.1667, 1.0, 0.0702], ["C", 0.3333, 0.3333, 0.0702], ["C", 0.5, 0.6667, 0.0702], ["C", 0.5, 0.1667, 0.0702], ["C", 0.6667, 0.5, 0.0702], ["C", 0.8333, 0.8333, 0.0702], ["C", 0.6667, 1.0, 0.0702], ["C", 0.8333, 0.3333, 0.0702], ["C", 0.0, 0.6667, 0.0702], ["C", 0.0, 0.1667, 0.0702], ["Si", 0.1667, 0.5, 0.1125], ["Si", 0.3333, 0.8333, 0.1125], ["Si", 0.1667, 1.0, 0.1125], ["Si", 0.3333, 0.3333, 0.1125], ["Si", 0.5, 0.6667, 0.1125], ["Si", 0.5, 0.1667, 0.1125], ["Si", 0.6667, 0.5, 0.1125], ["Si", 0.8333, 0.8333, 0.1125], ["Si", 0.6667, 1.0, 0.1125], ["Si", 0.8333, 0.3333, 0.1125], ["Si", 0.0, 0.6667, 0.1125], ["Si", 0.0, 0.1667, 0.1125], ["C", 0.1667, 0.6667, 0.1266], ["C", 0.3333, 0.0, 0.1266], ["C", 0.1667, 0.1667, 0.1266], ["C", 0.3333, 0.5, 0.1266], ["C", 0.5, 0.8333, 0.1266], ["C", 0.5, 0.3333, 0.1266], ["C", 0.6667, 0.6667, 0.1266], ["C", 0.8333, 0.0, 0.1266], ["C", 0.6667, 0.1667, 0.1266], ["C", 0.8333, 0.5, 0.1266], ["C", 0.0, 0.8333, 0.1266], ["C", 0.0, 0.3333, 0.1266], ["Si", 0.1667, 0.6667, 0.1687], ["Si", 0.3333, 0.0, 0.1687], ["Si", 0.1667, 0.1667, 0.1687], ["Si", 0.3333, 0.5, 0.1687], ["Si", 0.5, 0.8333, 0.1687], ["Si", 0.5, 0.3333, 0.1687], ["Si", 0.6667, 0.6667, 0.1687], ["Si", 0.8333, 0.0, 0.1687], ["Si", 0.6667, 0.1667, 0.1687], ["Si", 0.8333, 0.5, 0.1687], ["Si", 0.0, 0.8333, 0.1687], ["Si", 0.0, 0.3333, 0.1687], ["C", 1.0, 0.5, 0.1826], ["C", 0.1667, 0.8333, 0.1826], ["C", 0.0, 0.0, 0.1826], ["C", 0.1667, 0.3333, 0.1826], ["C", 0.3333, 0.6667, 0.1826], ["C", 0.3333, 0.1667, 0.1826], ["C", 0.5, 0.5, 0.1826], ["C", 0.6667, 0.8333, 0.1826], ["C", 0.5, 1.0, 0.1826], ["C", 0.6667, 0.3333, 0.1826], ["C", 0.8333, 0.6667, 0.1826], ["C", 0.8333, 0.1667, 0.1826], ["Si", 1.0, 0.5, 0.2249], ["Si", 0.1667, 0.8333, 0.2249], ["Si", 0.0, 0.0, 0.2249], ["Si", 0.1667, 0.3333, 0.2249], ["Si", 0.3333, 0.6667, 0.2249], ["Si", 0.3333, 0.1667, 0.2249], ["Si", 0.5, 0.5, 0.2249], ["Si", 0.6667, 0.8333, 0.2249], ["Si", 0.5, 1.0, 0.2249], ["Si", 0.6667, 0.3333, 0.2249], ["Si", 0.8333, 0.6667, 0.2249], ["Si", 0.8333, 0.1667, 0.2249], ["C", 0.1667, 0.6667, 0.239], ["C", 0.3333, 0.0, 0.239], ["C", 0.1667, 0.1667, 0.239], ["C", 0.3333, 0.5, 0.239], ["C", 0.5, 0.8333, 0.239], ["C", 0.5, 0.3333, 0.239], ["C", 0.6667, 0.6667, 0.239], ["C", 0.8333, 0.0, 0.239], ["C", 0.6667, 0.1667, 0.239], ["C", 0.8333, 0.5, 0.239], ["C", 0.0, 0.8333, 0.239], ["C", 0.0, 0.3333, 0.239], ["H", 0.1667, 0.6667, 0.2629], ["H", 0.3333, 0.0, 0.2629], ["H", 0.1667, 0.1667, 0.2629], ["H", 0.3333, 0.5, 0.2629], ["H", 0.5, 0.8333, 0.2629], ["H", 0.5, 0.3333, 0.2629], ["H", 0.6667, 0.6667, 0.2629], ["H", 0.8333, 0.0, 0.2629], ["H", 0.6667, 0.1667, 0.2629], ["H", 0.8333, 0.5, 0.2629], ["H", 0.0, 0.8333, 0.2629], ["H", 0.0, 0.3333, 0.2629], ["Tm", 0.7442, 0.8057, 0.8133], ["O", 0.8364, 0.6764, 0.6519], ["O", 0.5574, 0.6174, 0.8411], ["O", 0.1631, 0.8401, 0.6474], ["O", 0.1977, 0.6484, 0.7833], ["Tm", 0.864, 0.8826, 0.6813], ["Tm", 0.4179, 0.085, 0.7979], ["N", 0.5242, 0.2006, 0.8458], ["O", 0.9419, 0.9247, 0.8469], ["O", 0.3722, 0.5949, 0.7365], ["O", 0.2391, 0.9471, 0.8758], ["O", 0.709, 0.7349, 0.8917], ["Tm", 0.8132, 0.1511, 0.8132], ["O", 0.8541, 0.6626, 0.8062], ["O", 0.6505, 0.714, 0.6966], ["O", 0.5728, 0.7957, 0.7859], ["Tm", 0.3406, 0.3813, 0.7504], ["O", 0.7889, 0.7579, 0.7615], ["O", 0.0375, 0.7354, 0.9086], ["O", 0.9312, 0.251, 0.7556], ["O", 0.0277, 0.5141, 0.7137], ["O", 0.2532, 0.1036, 0.7054], ["Tm", 0.6812, 0.1816, 0.9334], ["Tm", 0.9996, 0.482, 0.7611], ["O", 0.355, 0.8798, 0.8232], ["Tm", 0.0493, 0.6825, 0.6827], ["O", 0.9022, 0.2072, 0.8574], ["O", 0.5012, 0.5138, 0.9637], ["O", 0.1818, 0.3344, 0.9648], ["O", 0.7355, 0.2126, 0.6981], ["O", 0.0054, 0.0182, 0.6486], ["Tm", 0.516, 0.81, 0.9341], ["Tm", 0.052, 0.2376, 0.9289], ["Tm", 0.6366, 0.5118, 0.6794], ["O", 0.1207, 0.2958, 0.711], ["Tm", 0.9417, 0.4246, 0.86], ["O", 0.6446, 0.1627, 0.7828], ["Tm", 0.5964, 0.732, 0.7411], ["O", 0.2506, 0.2495, 0.911], ["O", 0.3265, 0.9633, 0.7585], ["Si", 0.6356, 0.3431, 0.8703], ["N", 0.5267, 0.0209, 0.6538], ["Si", 0.0144, 0.1804, 0.7366], ["O", 0.9935, 0.8214, 0.7064], ["O", 0.325, 0.1565, 0.9645], ["Si", 0.1563, 0.7748, 0.8819], ["O", 0.8422, 0.6752, 0.9637], ["O", 0.7499, 0.3239, 0.8926], ["Si", 0.2769, 0.5831, 0.8851], ["Si", 0.8626, 0.6642, 0.7696], ["Si", 0.055, 0.0402, 0.8224], ["N", 0.6661, 0.3342, 0.6522], ["Tm", 0.3135, 0.1708, 0.8763], ["O", 0.4653, 0.4039, 0.711], ["Tm", 0.9958, 0.3521, 0.6797], ["O", 0.4645, 0.1539, 0.9082], ["N", 0.4935, 0.9853, 0.9583], ["O", 0.9766, 0.4786, 0.9651], ["O", 0.6818, 0.8281, 0.9616], ["Si", 0.5669, 0.5936, 0.878], ["O", 0.0332, 0.7347, 0.7619], ["Tm", 0.502, 0.8034, 0.6765], ["Tm", 0.7015, 0.1036, 0.7387], ["Tm", 0.3783, 0.6852, 0.8114], ["O", 0.324, 0.6671, 0.9623], ["Tm", 0.3798, 0.3915, 0.8252], ["O", 0.8238, 0.1874, 0.6481], ["Tm", 0.4871, 0.9819, 0.8651], ["O", 0.0062, 0.5107, 0.6493], ["O", 0.8747, 0.04, 0.7214], ["O", 0.3322, 0.172, 0.6469], ["Tm", 0.3223, 0.0027, 0.6745], ["O", 0.2727, 0.8072, 0.6987], ["N", 0.298, 0.7519, 0.8951], ["O", 0.1575, 0.8204, 0.9643], ["O", 0.464, 0.3168, 0.7896], ["N", 0.8531, 0.1739, 0.9574], ["O", 0.9505, 0.0093, 0.9149], ["O", 0.1469, 0.9802, 0.8032], ["Tm", 0.3178, 0.9935, 0.9376], ["O", 0.1881, 0.1891, 0.8375], ["Tm", 0.1374, 0.9645, 0.7413], ["O", 0.7616, 0.4629, 0.8482], ["Tm", 0.701, 0.3888, 0.8037], ["O", 0.3366, 0.6691, 0.6487], ["O", 0.4338, 0.602, 0.8972], ["Tm", 0.1186, 0.768, 0.81], ["O", 0.1524, 0.3378, 0.6492], ["O", 0.9062, 0.3888, 0.8094], ["O", 0.3271, 0.4772, 0.7918], ["O", 0.2666, 0.5387, 0.8503], ["Si", 0.6756, 0.1878, 0.6633], ["Tm", 0.8717, 0.7914, 0.9255], ["O", 0.1228, 0.4666, 0.9022], ["Tm", 0.3194, 0.7692, 0.7414], ["O", 0.1323, 0.1617, 0.7558], ["Tm", 0.1283, 0.6282, 0.9392], ["O", 0.6822, 0.8562, 0.6483], ["O", 0.9293, 0.0434, 0.8011], ["O", 0.6381, 0.3247, 0.9615], ["O", 0.6287, 0.986, 0.9012], ["N", 0.535, 0.4211, 0.8836], ["O", 0.0776, 0.6691, 0.8536], ["Tm", 0.2874, 0.2904, 0.6793], ["O", 0.7942, 0.494, 0.7602], ["Tm", 0.8141, 0.9949, 0.8777], ["Tm", 0.4545, 0.3457, 0.9352], ["O", 0.4789, 0.4811, 0.6489], ["O", 0.5473, 0.8938, 0.7249], ["O", 0.6623, 0.9486, 0.8391]]}, "structure_after_r2scan": {"lattice_angstrom": [[9.228, 5.328, 0.0], [-9.228, 5.328, 0.0], [0.0, 0.0, 44.774]], "sites_fractional": [["Si", 0.001, 0.5039, 0.6122], ["Si", 0.1655, 0.8353, 0.6108], ["Si", 0.0035, 0.0068, 0.6124], ["Si", 0.165, 0.336, 0.6124], ["Si", 0.3329, 0.6677, 0.6125], ["Si", 0.3336, 0.1707, 0.6107], ["Si", 0.4955, 0.4986, 0.6124], ["Si", 0.6713, 0.84, 0.6117], ["Si", 0.5037, 0.0033, 0.6132], ["Si", 0.6664, 0.3371, 0.6135], ["Si", 0.8357, 0.6711, 0.614], ["Si", 0.8331, 0.1704, 0.6104], ["C", 0.1671, 0.6688, 0.5979], ["C", 0.3355, 0.0025, 0.5986], ["C", 0.1678, 0.1715, 0.5976], ["C", 0.3319, 0.5012, 0.5983], ["C", 0.5012, 0.836, 0.5986], ["C", 0.5013, 0.3364, 0.5979], ["C", 0.6665, 0.668, 0.5997], ["C", 0.8363, 0.0054, 0.5976], ["C", 0.6664, 0.17, 0.5979], ["C", 0.8338, 0.5039, 0.5992], ["C", 0.999, 0.8365, 0.5983], ["C", 1.0, 0.3367, 0.5981], ["Si", 0.1666, 0.6666, 0.5559], ["Si", 0.3342, 0.0003, 0.556], ["Si", 0.1667, 0.1676, 0.5558], ["Si", 0.333, 0.4998, 0.556], ["Si", 0.5001, 0.834, 0.5562], ["Si", 0.5006, 0.334, 0.5559], ["Si", 0.6667, 0.6664, 0.5565], ["Si", 0.834, 0.001, 0.5557], ["Si", 0.6661, 0.167, 0.5558], ["Si", 0.8332, 0.5008, 0.5565], ["Si", 0.9991, 0.8334, 0.5561], ["Si", 0.0001, 0.3339, 0.5558], ["C", 0.1667, 0.5, 0.5419], ["C", 0.3333, 0.8333, 0.5419], ["C", 0.1667, 1.0, 0.5419], ["C", 0.3333, 0.3333, 0.5419], ["C", 0.5, 0.6667, 0.5419], ["C", 0.5, 0.1667, 0.5419], ["C", 0.6667, 0.5, 0.5419], ["C", 0.8333, 0.8333, 0.5419], ["C", 0.6667, 1.0, 0.5419], ["C", 0.8333, 0.3333, 0.5419], ["C", 0.0, 0.6667, 0.5419], ["C", 0.0, 0.1667, 0.5419], ["Si", 0.1667, 0.5, 0.4996], ["Si", 0.3333, 0.8333, 0.4996], ["Si", 0.1667, 1.0, 0.4996], ["Si", 0.3333, 0.3333, 0.4996], ["Si", 0.5, 0.6667, 0.4996], ["Si", 0.5, 0.1667, 0.4996], ["Si", 0.6667, 0.5, 0.4996], ["Si", 0.8333, 0.8333, 0.4996], ["Si", 0.6667, 1.0, 0.4996], ["Si", 0.8333, 0.3333, 0.4996], ["Si", 0.0, 0.6667, 0.4996], ["Si", 0.0, 0.1667, 0.4996], ["C", 0.1667, 0.6667, 0.4855], ["C", 0.3333, 0.0, 0.4855], ["C", 0.1667, 0.1667, 0.4855], ["C", 0.3333, 0.5, 0.4855], ["C", 0.5, 0.8333, 0.4855], ["C", 0.5, 0.3333, 0.4855], ["C", 0.6667, 0.6667, 0.4855], ["C", 0.8333, 0.0, 0.4855], ["C", 0.6667, 0.1667, 0.4855], ["C", 0.8333, 0.5, 0.4855], ["C", 0.0, 0.8333, 0.4855], ["C", 0.0, 0.3333, 0.4855], ["Si", 0.1667, 0.6667, 0.4433], ["Si", 0.3333, 0.0, 0.4433], ["Si", 0.1667, 0.1667, 0.4433], ["Si", 0.3333, 0.5, 0.4433], ["Si", 0.5, 0.8333, 0.4433], ["Si", 0.5, 0.3333, 0.4433], ["Si", 0.6667, 0.6667, 0.4433], ["Si", 0.8333, 0.0, 0.4433], ["Si", 0.6667, 0.1667, 0.4433], ["Si", 0.8333, 0.5, 0.4433], ["Si", 0.0, 0.8333, 0.4433], ["Si", 0.0, 0.3333, 0.4433], ["C", 1.0, 0.5, 0.4294], ["C", 0.1667, 0.8333, 0.4294], ["C", 0.0, 0.0, 0.4294], ["C", 0.1667, 0.3333, 0.4294], ["C", 0.3333, 0.6667, 0.4294], ["C", 0.3333, 0.1667, 0.4294], ["C", 0.5, 0.5, 0.4294], ["C", 0.6667, 0.8333, 0.4294], ["C", 0.5, 1.0, 0.4294], ["C", 0.6667, 0.3333, 0.4294], ["C", 0.8333, 0.6667, 0.4294], ["C", 0.8333, 0.1667, 0.4294], ["Si", 1.0, 0.5, 0.3871], ["Si", 0.1667, 0.8333, 0.3871], ["Si", 0.0, 0.0, 0.3871], ["Si", 0.1667, 0.3333, 0.3871], ["Si", 0.3333, 0.6667, 0.3871], ["Si", 0.3333, 0.1667, 0.3871], ["Si", 0.5, 0.5, 0.3871], ["Si", 0.6667, 0.8333, 0.3871], ["Si", 0.5, 1.0, 0.3871], ["Si", 0.6667, 0.3333, 0.3871], ["Si", 0.8333, 0.6667, 0.3871], ["Si", 0.8333, 0.1667, 0.3871], ["C", 0.1667, 0.6667, 0.373], ["C", 0.3333, 0.0, 0.373], ["C", 0.1667, 0.1667, 0.373], ["C", 0.3333, 0.5, 0.373], ["C", 0.5, 0.8333, 0.373], ["C", 0.5, 0.3333, 0.373], ["C", 0.6667, 0.6667, 0.373], ["C", 0.8333, 0.0, 0.373], ["C", 0.6667, 0.1667, 0.373], ["C", 0.8333, 0.5, 0.373], ["C", 0.0, 0.8333, 0.373], ["C", 0.0, 0.3333, 0.373], ["H", 0.1667, 0.6667, 0.3491], ["H", 0.3333, 0.0, 0.3491], ["H", 0.1667, 0.1667, 0.3491], ["H", 0.3333, 0.5, 0.3491], ["H", 0.5, 0.8333, 0.3491], ["H", 0.5, 0.3333, 0.3491], ["H", 0.6667, 0.6667, 0.3491], ["H", 0.8333, 0.0, 0.3491], ["H", 0.6667, 0.1667, 0.3491], ["H", 0.8333, 0.5, 0.3491], ["H", 0.0, 0.8333, 0.3491], ["H", 0.0, 0.3333, 0.3491], ["Si", 0.9914, 0.4893, 0.001], ["Si", 0.1642, 0.8266, 0.0011], ["Si", 0.999, 0.9978, 0.0083], ["Si", 0.168, 0.3342, 0.0003], ["Si", 0.3312, 0.6624, 0.9997], ["Si", 0.3328, 0.1624, 0.0012], ["Si", 0.4995, 0.5017, 0.9996], ["Si", 0.6704, 0.8276, 0.9985], ["Si", 0.5015, 0.994, 0.997], ["Si", 0.6606, 0.329, 0.9978], ["Si", 0.8299, 0.6605, 0.9997], ["Si", 0.8393, 0.1677, 0.9949], ["C", 0.1632, 0.6606, 0.0141], ["C", 0.3334, 0.9949, 0.0135], ["C", 0.167, 0.1649, 0.0146], ["C", 0.3333, 0.4995, 0.0143], ["C", 0.5017, 0.8292, 0.0126], ["C", 0.4973, 0.3317, 0.0137], ["C", 0.6673, 0.6641, 0.0143], ["C", 0.832, 0.9983, 0.0131], ["C", 0.6676, 0.1641, 0.0114], ["C", 0.8276, 0.4944, 0.0139], ["C", 0.9988, 0.8296, 0.0143], ["C", 0.9997, 0.3285, 0.0142], ["Si", 0.1665, 0.6653, 0.0561], ["Si", 0.3345, 0.9991, 0.0559], ["Si", 0.1671, 0.1671, 0.0572], ["Si", 0.3333, 0.5006, 0.0561], ["Si", 0.5004, 0.8324, 0.0553], ["Si", 0.5003, 0.3333, 0.0558], ["Si", 0.6661, 0.6657, 0.056], ["Si", 0.8321, 0.0001, 0.0564], ["Si", 0.6673, 0.1666, 0.0545], ["Si", 0.831, 0.498, 0.0559], ["Si", 0.9996, 0.8322, 0.0572], ["Si", 0.9993, 0.3323, 0.0558], ["C", 0.1667, 0.5, 0.0702], ["C", 0.3333, 0.8333, 0.0702], ["C", 0.1667, 1.0, 0.0702], ["C", 0.3333, 0.3333, 0.0702], ["C", 0.5, 0.6667, 0.0702], ["C", 0.5, 0.1667, 0.0702], ["C", 0.6667, 0.5, 0.0702], ["C", 0.8333, 0.8333, 0.0702], ["C", 0.6667, 1.0, 0.0702], ["C", 0.8333, 0.3333, 0.0702], ["C", 0.0, 0.6667, 0.0702], ["C", 0.0, 0.1667, 0.0702], ["Si", 0.1667, 0.5, 0.1125], ["Si", 0.3333, 0.8333, 0.1125], ["Si", 0.1667, 1.0, 0.1125], ["Si", 0.3333, 0.3333, 0.1125], ["Si", 0.5, 0.6667, 0.1125], ["Si", 0.5, 0.1667, 0.1125], ["Si", 0.6667, 0.5, 0.1125], ["Si", 0.8333, 0.8333, 0.1125], ["Si", 0.6667, 1.0, 0.1125], ["Si", 0.8333, 0.3333, 0.1125], ["Si", 0.0, 0.6667, 0.1125], ["Si", 0.0, 0.1667, 0.1125], ["C", 0.1667, 0.6667, 0.1266], ["C", 0.3333, 0.0, 0.1266], ["C", 0.1667, 0.1667, 0.1266], ["C", 0.3333, 0.5, 0.1266], ["C", 0.5, 0.8333, 0.1266], ["C", 0.5, 0.3333, 0.1266], ["C", 0.6667, 0.6667, 0.1266], ["C", 0.8333, 0.0, 0.1266], ["C", 0.6667, 0.1667, 0.1266], ["C", 0.8333, 0.5, 0.1266], ["C", 0.0, 0.8333, 0.1266], ["C", 0.0, 0.3333, 0.1266], ["Si", 0.1667, 0.6667, 0.1687], ["Si", 0.3333, 0.0, 0.1687], ["Si", 0.1667, 0.1667, 0.1687], ["Si", 0.3333, 0.5, 0.1687], ["Si", 0.5, 0.8333, 0.1687], ["Si", 0.5, 0.3333, 0.1687], ["Si", 0.6667, 0.6667, 0.1687], ["Si", 0.8333, 0.0, 0.1687], ["Si", 0.6667, 0.1667, 0.1687], ["Si", 0.8333, 0.5, 0.1687], ["Si", 0.0, 0.8333, 0.1687], ["Si", 0.0, 0.3333, 0.1687], ["C", 1.0, 0.5, 0.1826], ["C", 0.1667, 0.8333, 0.1826], ["C", 0.0, 0.0, 0.1826], ["C", 0.1667, 0.3333, 0.1826], ["C", 0.3333, 0.6667, 0.1826], ["C", 0.3333, 0.1667, 0.1826], ["C", 0.5, 0.5, 0.1826], ["C", 0.6667, 0.8333, 0.1826], ["C", 0.5, 1.0, 0.1826], ["C", 0.6667, 0.3333, 0.1826], ["C", 0.8333, 0.6667, 0.1826], ["C", 0.8333, 0.1667, 0.1826], ["Si", 1.0, 0.5, 0.2249], ["Si", 0.1667, 0.8333, 0.2249], ["Si", 0.0, 0.0, 0.2249], ["Si", 0.1667, 0.3333, 0.2249], ["Si", 0.3333, 0.6667, 0.2249], ["Si", 0.3333, 0.1667, 0.2249], ["Si", 0.5, 0.5, 0.2249], ["Si", 0.6667, 0.8333, 0.2249], ["Si", 0.5, 1.0, 0.2249], ["Si", 0.6667, 0.3333, 0.2249], ["Si", 0.8333, 0.6667, 0.2249], ["Si", 0.8333, 0.1667, 0.2249], ["C", 0.1667, 0.6667, 0.239], ["C", 0.3333, 0.0, 0.239], ["C", 0.1667, 0.1667, 0.239], ["C", 0.3333, 0.5, 0.239], ["C", 0.5, 0.8333, 0.239], ["C", 0.5, 0.3333, 0.239], ["C", 0.6667, 0.6667, 0.239], ["C", 0.8333, 0.0, 0.239], ["C", 0.6667, 0.1667, 0.239], ["C", 0.8333, 0.5, 0.239], ["C", 0.0, 0.8333, 0.239], ["C", 0.0, 0.3333, 0.239], ["H", 0.1667, 0.6667, 0.2629], ["H", 0.3333, 0.0, 0.2629], ["H", 0.1667, 0.1667, 0.2629], ["H", 0.3333, 0.5, 0.2629], ["H", 0.5, 0.8333, 0.2629], ["H", 0.5, 0.3333, 0.2629], ["H", 0.6667, 0.6667, 0.2629], ["H", 0.8333, 0.0, 0.2629], ["H", 0.6667, 0.1667, 0.2629], ["H", 0.8333, 0.5, 0.2629], ["H", 0.0, 0.8333, 0.2629], ["H", 0.0, 0.3333, 0.2629], ["Tm", 0.7451, 0.7904, 0.8115], ["O", 0.8389, 0.6743, 0.6518], ["O", 0.5596, 0.6105, 0.8408], ["O", 0.1638, 0.8369, 0.6471], ["O", 0.1975, 0.6353, 0.7838], ["Tm", 0.8656, 0.8786, 0.6807], ["Tm", 0.4189, 0.0729, 0.7979], ["N", 0.5229, 0.1924, 0.8449], ["O", 0.9417, 0.9107, 0.8457], ["O", 0.3539, 0.5709, 0.7367], ["O", 0.2376, 0.9352, 0.872], ["O", 0.7095, 0.7236, 0.8919], ["Tm", 0.8132, 0.1371, 0.8125], ["O", 0.8544, 0.6481, 0.8045], ["O", 0.6517, 0.7104, 0.6948], ["O", 0.5743, 0.7786, 0.7842], ["Tm", 0.3358, 0.359, 0.7513], ["O", 0.7822, 0.734, 0.759], ["O", 0.0449, 0.7354, 0.9084], ["O", 0.9257, 0.2339, 0.7551], ["O", 0.0317, 0.5082, 0.7134], ["O", 0.273, 0.1154, 0.7074], ["Tm", 0.68, 0.1738, 0.9335], ["Tm", 0.0031, 0.4673, 0.761], ["O", 0.3566, 0.8686, 0.8229], ["Tm", 0.0539, 0.6788, 0.682], ["O", 0.9, 0.1939, 0.857], ["O", 0.5012, 0.5116, 0.9635], ["O", 0.182, 0.3316, 0.9647], ["O", 0.723, 0.1958, 0.6984], ["O", 0.0069, 0.0164, 0.6484], ["Tm", 0.5177, 0.8018, 0.9347], ["Tm", 0.0536, 0.232, 0.9287], ["Tm", 0.6434, 0.5092, 0.679], ["O", 0.1185, 0.2843, 0.7107], ["Tm", 0.9406, 0.4121, 0.8595], ["O", 0.6446, 0.1492, 0.7829], ["Tm", 0.5809, 0.6963, 0.7392], ["O", 0.2505, 0.2369, 0.9114], ["O", 0.3305, 0.9508, 0.7585], ["Si", 0.634, 0.3337, 0.8693], ["N", 0.5242, 0.0171, 0.6533], ["Si", 0.0103, 0.1666, 0.7356], ["O", 0.0057, 0.8258, 0.705], ["O", 0.3258, 0.1554, 0.9645], ["Si", 0.1577, 0.7663, 0.8808], ["O", 0.8411, 0.6697, 0.964], ["O", 0.7467, 0.3135, 0.8918], ["Si", 0.2777, 0.575, 0.8844], ["Si", 0.8645, 0.6497, 0.7679], ["Si", 0.0549, 0.027, 0.8213], ["N", 0.6662, 0.3298, 0.6524], ["Tm", 0.3102, 0.1583, 0.8762], ["O", 0.4783, 0.4182, 0.7128], ["Tm", 0.9954, 0.3448, 0.6792], ["O", 0.4615, 0.1379, 0.9069], ["N", 0.4939, 0.9806, 0.9584], ["O", 0.9763, 0.4755, 0.9651], ["O", 0.684, 0.8253, 0.9621], ["Si", 0.5676, 0.584, 0.8775], ["O", 0.0364, 0.7243, 0.7607], ["Tm", 0.5047, 0.802, 0.6757], ["Tm", 0.6944, 0.0842, 0.7387], ["Tm", 0.3842, 0.6773, 0.8114], ["O", 0.3234, 0.664, 0.9625], ["Tm", 0.3827, 0.3795, 0.8253], ["O", 0.8223, 0.1836, 0.6482], ["Tm", 0.4867, 0.9748, 0.8654], ["O", 0.0063, 0.5057, 0.6491], ["O", 0.8729, 0.0284, 0.7198], ["O", 0.3297, 0.1714, 0.6472], ["Tm", 0.3208, 0.0016, 0.6746], ["O", 0.2732, 0.8058, 0.6986], ["N", 0.299, 0.7434, 0.894], ["O", 0.1528, 0.8143, 0.9643], ["O", 0.4638, 0.3044, 0.7885], ["N", 0.8542, 0.1682, 0.9574], ["O", 0.95, 0.0023, 0.9141], ["O", 0.1477, 0.9689, 0.8017], ["Tm", 0.3166, 0.9887, 0.9386], ["O", 0.1862, 0.1765, 0.8364], ["Tm", 0.145, 0.9582, 0.7412], ["O", 0.7613, 0.453, 0.8473], ["Tm", 0.7034, 0.3786, 0.8027], ["O", 0.3357, 0.6677, 0.6486], ["O", 0.434, 0.5923, 0.8967], ["Tm", 0.1189, 0.7558, 0.8098], ["O", 0.1548, 0.3355, 0.6494], ["O", 0.9067, 0.376, 0.8091], ["O", 0.333, 0.4668, 0.7917], ["O", 0.2675, 0.5281, 0.8498], ["Si", 0.6726, 0.1815, 0.6632], ["Tm", 0.876, 0.7855, 0.9258], ["O", 0.1235, 0.4586, 0.9016], ["Tm", 0.313, 0.7521, 0.7407], ["O", 0.1255, 0.1465, 0.7556], ["Tm", 0.1286, 0.6226, 0.9392], ["O", 0.6855, 0.8576, 0.6479], ["O", 0.9276, 0.0278, 0.8], ["O", 0.6369, 0.3201, 0.9611], ["O", 0.629, 0.9753, 0.9011], ["N", 0.5334, 0.411, 0.8828], ["O", 0.0748, 0.6552, 0.8535], ["Tm", 0.2959, 0.2976, 0.6795], ["O", 0.799, 0.4792, 0.7589], ["Tm", 0.8114, 0.98, 0.8767], ["Tm", 0.4573, 0.3431, 0.9353], ["O", 0.481, 0.4791, 0.6494], ["O", 0.5422, 0.8715, 0.7246], ["O", 0.6611, 0.9352, 0.8381]]}, "definitions": "The barrier for holes is the channel's valence edge less the insulator's, and that for electrons is the insulator's conduction edge less the channel's. By our own rule, the glass's valence edge passes over one filled level for every 20 anions, which in oxides usually puts it 0.2 to 0.7 eV under the highest, and with nitrogen can put it further. Its conduction edge passes over up to as many empty levels that are spread over fewer than ten atoms.", "run_times": ["r²SCAN and HSE06 on the channel's crystal in our DFT code (8 atoms): 8 s on 16 vCPUs (Intel Xeon).", "melt, quench and vibrations of the glass with PET-MAD, 6 runs (101 atoms): 1,904 to 4,899 s each on 4 vCPUs (AMD EPYC).", "r²SCAN relaxation of the glass in our DFT code, 6 runs (101 atoms): 427 to 853 s each on 16 vCPUs (Intel Xeon).", "levels of the glass in our DFT code, once with HSE06 and twice with dielectric-dependent PBE0, 6 runs (101 atoms): 303 to 418 s each on 16 vCPUs (Intel Xeon).", "melt and quench of the insulator on the channel with PET-MAD, 10 runs (278 atoms): 1,400 to 1,876 s each on 16 vCPUs (AMD EPYC).", "r²SCAN relaxation of the stack in our DFT code, 10 runs (374 atoms): 237 to 571 s each on 16 vCPUs (Intel Xeon)."]}